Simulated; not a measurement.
{"formula": "LiScPaSe4", "space_group": "Imma", "property": "band gap", "method": {"name": "HSE06, without phonons or spin–orbit coupling", "program": "dft", "known_error": "We have no test on such magnets, and in our tests on four magnetic dioxides of actinides HSE06 missed the measured gap by 0.3 eV on average."}, "notes": ["Whether the gap is direct is judged in the zone of the magnetic cell, which is twice as large as the crystal's primitive cell and folds its bands.", "HSE06 with spin–orbit coupling isn't set up here for magnets.", "Spin–orbit coupling, which is left out, splits a partly filled f shell, and may change this gap markedly.", "The remaining notes are on the crystal's structure and ground state.", "Few compounds of Pa have been made, so a missing competing phase is likelier than usual.", "A partly filled 5f shell has several states in r²SCAN, and a calculation can end in one that is up to 0.1 eV per atom above the lowest, with another gap and another ranking of the magnetic orders.", "r²SCAN puts the filled 5f levels of protactinium too high and the empty ones too low, so the real gap may be much wider than r²SCAN's.", "The ground state's band edges weren't searched for again with spin–orbit coupling, so its gap with that may be too wide. The ground state's two gaps alone don't show whether spin–orbit coupling has inverted the bands.", "r²SCAN+rVV10 can choose the wrong magnetic order, or give one to a crystal that really has none."], "caution": "The crystal's structure or ground state is in some doubt; see the notes after the results.", "structure": {"cell": {"a": 7.845, "b": 8.39, "c": 11.298}, "sites": [["Li", "4e", 0, 0.25, 0.6403], ["Sc", "4c", 0.25, 0.25, 0.25], ["Pa", "4a", 0, 0, 0], ["Se", "8h", 0, 0.0252, 0.2508], ["Se", "8i", 0.2483, 0.25, 0.0082]], "relaxed_in": "r²SCAN+rVV10", "starting_structure": "a calculated one from the Alexandria database"}, "values": {"band_gap_eV": 1.74, "gap_type": "direct", "least_direct_gap_eV": 1.74, "band_gap_with_spin_orbit_eV": null}, "ground_state": {"method": "r²SCAN+rVV10", "program": "dft", "energy_above_hull_meV_per_atom": 51, "band_gap_eV": 0.38, "band_gap_with_spin_orbit_eV": 0.21, "magnetic_order": "antiferromagnetic"}, "notes_on_the_results": {"notes": ["The remaining notes are on the crystal's structure and ground state.", "The ground state's moments on protactinium are the spins alone, without the orbital moments that spin–orbit coupling brings. The real moments on protactinium, and their order, may be quite different, or they may vanish."]}, "run_times": {"this_property": ["HSE06 single point with band energies, 2 runs (28 atoms, 12 k-points, bands at 6 k-points, spin-polarised): 15 to 24 min each on 32 vCPUs (Intel Xeon).", "PBEsol+U single point, 2 runs (28 atoms, 4 k-points, spin-polarised): 39 to 75 s each on 4 vCPUs (Intel Xeon).", "PBEsol+U search for the lowest filling of the orbitals (28 atoms, 4 k-points, spin-polarised, light settings): 89 s on 4 vCPUs (Intel Xeon).", "Together these used 21 vCPU-hours."]}}